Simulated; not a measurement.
{"formula": "Y2NiAu", "space_group": "Amm2", "property": "Bader charges", "method": {"name": "r²SCAN, with Bader's analysis of the density", "program": "our DFT code", "known_error": "In our tests on over 100 crystals, our DFT code's and VASP's mean charges of an element differed by 0.01 e in the median, and by about 0.3 e at most, in perchlorates, where our DFT code's match a calculation with all the electrons."}, "notes": ["A Bader charge is not an oxidation state: in a salt it's usually smaller, and in an alloy it also counts how the atoms share the space.", "Our own script averages the atoms' charges, and gives any maximum of the density on a bond between two like atoms of a non-metal or metalloid to those atoms.", "Electrons between the atoms, as in an electride, count as an atom's unless the density has a maximum there.", "The values leave out spin–orbit coupling."], "values": {"mean_charges_e": {"Y": 1.61, "Ni": -1.38, "Au": -1.85}, "mean_basin_volumes_Å3": {"Y": 16.6, "Ni": 24.8, "Au": 30.3}}, "structure": {"cell": {"a": 4.461, "b": 3.803, "c": 10.409}, "sites": [["Y", "2a", 0, 0, 0], ["Y", "2b", 0.5, 0, 0.2798], ["Ni", "2a", 0, 0, 0.7205], ["Au", "2b", 0.5, 0, 0.5641]], "relaxed_in": "r²SCAN", "starting_structure": "a calculated one from the Alexandria database"}, "ground_state": {"method": "r²SCAN", "program": "our DFT code", "energy_above_hull_meV_per_atom": 26, "magnetic_order": "none"}, "run_times": {"this_property": ["Our DFT code, r²SCAN single point with Bader charges (4 atoms, 2,352 k-points): 50 s on 4 vCPUs (AMD EPYC)."]}}